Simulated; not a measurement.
{"formula": "Ba7SrTi8O24", "space_group": "I4mm", "property": "thermal expansion", "method": {"name": "harmonic phonons by finite displacements in r²SCAN", "program": "Our DFT code for the forces and phonopy 4.13 for the interpolation, with our own scripts for the force constants and sums", "known_error": "In our tests of r²SCAN, 11 of 136 crystals with a measured structure had an imaginary mode, and in 7 crystals whose lowest mode was at 20i to 73i cm⁻¹, VASP's lay within 9 cm⁻¹ of it."}, "notes": ["The remaining notes are on the crystal's structure and ground state.", "The gap in r²SCAN is typically 20 to 30% too narrow, by our tests."], "caution": "Some of these results are doubtful; see the notes after them.", "structure": {"cell": {"a": 7.928, "c": 16.353}, "sites": [["Ba", "2a", 0, 0, 0], ["Ba", "2a", 0, 0, 0.2486], ["Ba", "2a", 0, 0, 0.4981], ["Ba", "4b", 0, 0.5, 0.2488], ["Ba", "4b", 0, 0.5, 0.499], ["Sr", "2a", 0, 0, 0.7528], ["Ti", "8c", 0.2482, 0.2482, 0.6292], ["Ti", "8c", 0.2489, 0.2489, 0.8774], ["O", "8c", 0.2455, 0.2455, 0.7406], ["O", "8c", 0.2494, 0.2494, 0.9894], ["O", "8d", 0.2466, 0, 0.8671], ["O", "8d", 0.2481, 0, 0.6189], ["O", "8d", 0.251, 0, 0.1201], ["O", "8d", 0.2511, 0, 0.3679]], "relaxed_in": "r²SCAN", "starting_structure": "an ordered model of a disordered alloy, made by putting other elements into a structure from the Materials Project or the Crystallography Open Database and relaxing it with the learned potential PET-OMat"}, "values": {"mean_linear_expansion_at_300_K_1e-6_per_K": null}, "ground_state": {"method": "r²SCAN", "program": "our DFT code", "energy_above_hull_meV_per_atom": 4, "magnetic_order": "none"}, "notes_on_the_results": {"notes": ["No expansion was calculated, since the quasi-harmonic approximation needs every phonon to be real.", "There are imaginary modes at 3 of the 4 wavevectors that were calculated. The lowest calculated mode is 118i cm⁻¹ at Γ. It has 55% of its kinetic energy on O and 45% on Ti, and moves the atoms mostly perpendicular to c. O moves furthest. So the crystal would distort at 0 K, unless zero-point motion prevents it. Heat can make such a structure stable, which harmonic phonons can't show."]}, "run_times": {"this_property": ["Our DFT code, r²SCAN single point, 172 runs: from 21 s (40 atoms, 4×4×4 k-mesh) to 2.5 min (80 atoms, 32 k-points) on 16 vCPUs, summing to 3.4 h.", "Our DFT code, r²SCAN DFPT permittivity and Born charges with their ground state (40 atoms, 32 k-points, further k-points of its own for the field's response): 46 s on 16 vCPUs (AMD EPYC).", "phonopy, phonon spectrum and thermal properties from given force constants (40 atoms): 14 s on 4 vCPUs (AMD EPYC).", "phonopy, phonon density of states from given force constants (40 atoms): 10 s on 4 vCPUs (Intel Xeon).", "Together these used 55 vCPU-hours."]}}